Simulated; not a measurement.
{"formula": "SrRu4P12", "space_group": "Im-3", "property": "electric field gradients and quadrupole couplings", "method": {"name": "r²SCAN", "program": "dft", "known_error": "In our tests on 74 crystals, 83 quadrupole couplings of various elements lay typically 10% from the measured ones, and within 25% four times in five, though small ones can be far off."}, "notes": ["The gradients are for atoms at rest. Vzz is the tensor's principal value of largest size. A coupling is the size of eQVzz/h, for the isotope's tabulated quadrupole moment Q (Stone, IAEA, INDC(NDS)-0833, 2021)."], "caution": "Some of these results are doubtful; see the notes after them.", "structure": {"cell": {"a": 8.087}, "sites": [["Sr", "2a", 0, 0, 0], ["Ru", "8c", 0.25, 0.25, 0.25], ["P", "24g", 0, 0.1435, 0.3598]], "relaxed_in": "r²SCAN", "starting_structure": "a guess, made by putting other elements into another crystal's structure, and relaxing or resizing it with learned potentials"}, "values": {"sites": {"Sr": {"Vzz_1e21_V_per_m2": 0.0}, "Ru": {"Vzz_1e21_V_per_m2": 8.47, "asymmetry": 0.0, "Vzz_axis": "along ⟨111⟩", "isotope": "101Ru", "quadrupole_coupling_size_MHz": 94.2, "highest_NQR_line_MHz": 28.3}, "P": {"Vzz_1e21_V_per_m2": -4.88, "asymmetry": 0.79}}}, "ground_state": {"method": "r²SCAN", "program": "dft", "energy_above_hull_meV_per_atom": 15, "magnetic_order": "none"}, "notes_on_the_results": {"notes": ["Among the atoms of Ru, Vzz lies along 4 different directions.", "By Löwdin's projections, Ru's d orbitals hold 7.49 electrons, and dxy + dx²−y² − (dxz + dyz)/2 − dz² is −0.09, with z along the axis of Vzz. These counts move charge from anions to cations, so they compare only between sites with like neighbours, and to about 0.03 electron. A positive imbalance makes Vzz more positive, but uneven p orbitals, which aren't counted, often outweigh it.", "At P, a coarser mesh of k-points may change the gradient by up to a quarter, or by 0.04 × 10²¹ V/m² where it is small."]}, "run_times": {"this_property": ["r²SCAN single point with electric field gradients (17 atoms, 9×9×9 k-mesh): 4 s on 16 vCPUs (AMD EPYC).", "r²SCAN single point with electric field gradients (17 atoms, 7×7×7 k-mesh): 11 s on 4 vCPUs (AMD EPYC).", "r²SCAN single point (17 atoms, 7×7×7 k-mesh): 21 s on 4 vCPUs (AMD EPYC).", "Together these used 3.2 vCPU-minutes."]}}